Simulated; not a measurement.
{"formula": "Y2NiIn3", "space_group": "Pmm2", "property": "optical response and colour of a metal", "method": {"name": "r²SCAN", "program": "dft", "known_error": "In our tests on 21 metals, its reflectance near 633 nm missed the measured one by 4 percentage points in the median, but by 19 to 28 in copper, TiN and AuAl₂, and in an earlier test by 38 in VN."}, "notes": ["The spectrum is that of independent particles, without local fields or spin–orbit coupling. The free electrons' damping isn't calculated, but taken as 0.1 eV. The transitions between bands are smeared by 0.1 eV, and their lifetimes, which would smooth peaks and dips, are left out.", "A reflectance is a flat surface's at normal incidence, and the colour is that of its mirror reflection in daylight. They and ε are means over polarisations. The film is free-standing and has that mean ε, and the sunlight is AM1.5G. The sphere is far smaller than the wavelength, and a value for a range is a mean over photon energy.", "The lowest plasmon is taken as the first energy at which ε₁ rises through zero with an ε₂ under 2, or under 5 if that zero is sharp. The strongest peak of energy loss can lie far higher. Over 8 eV ε₁ often grazes zero, so the plasmon can be many eV wide, and another zero could have counted. Its energy hasn't been tested against measurement."], "values": {"unscreened_plasma_energy_of_free_electrons_eV": 4.06, "least_unscreened_plasma_energy_over_polarisations_eV": 2.59, "polarisation_of_plasmon_and_onset": "along a", "lowest_plasmon_eV": 12.74, "interband_onset_eV": null, "reflectance_percent": {"450 nm": 45, "550 nm": 50, "633 nm": 54, "650 nm": 55}, "permittivity_at_633_nm": {"ε1": -1.8, "ε2": 17}, "interband_ε2": {"0.5 eV": 44, "0.75 eV": 30, "1 eV": 27, "1.25 eV": 23, "1.5 eV": 22, "2 eV": 16, "3 eV": 13, "5 eV": 7.7}, "plasmonic_quality_−ε1/ε2_at_633_nm": 0.11, "colour_CIELAB": {"L*": 76, "a*": 2, "b*": 5, "C*": 6}, "sunlight_absorbed_by_an_opaque_piece_percent": 44, "daylight_through_a_10_nm_film_percent": 30, "width_of_hyperbolic_range_eV": 0.0, "absorption_of_a_small_sphere_in_water_um2_per_um3": {"400 to 700 nm": 18, "700 to 1350 nm": 5.3}, "mean_interband_ε2_from_800_to_2500_nm": 27}, "structure": {"cell": {"a": 3.668, "b": 4.683, "c": 8.131}, "sites": [["Y", "1a", 0, 0, 0], ["Y", "1b", 0, 0.5, 0.4473], ["Ni", "1c", 0.5, 0, 0.2872], ["In", "1c", 0.5, 0, 0.6067], ["In", "1d", 0.5, 0.5, 0.1464], ["In", "1d", 0.5, 0.5, 0.7994]], "relaxed_in": "r²SCAN", "starting_structure": "a calculated one from the Alexandria database"}, "ground_state": {"method": "r²SCAN", "program": "dft", "energy_above_hull_meV_per_atom": 87, "magnetic_order": "none"}, "notes_on_the_results": {"notes": ["The free electrons' plasma energy is 4.06 eV (5.6 along a, 3.4 along b and 2.6 along c). The plasmon is given for light polarised along a, where the crystal conducts best. That polarisation's ε₁ first rises through zero at 2.64 eV, but with an ε₂ of 9.8 that is too damped to count as a plasmon. The lowest zero that is sharp, or has little loss, is the plasmon at 12.74 eV.", "For light polarised along a, the ε₂ of the transitions between bands is already over 1 at 0.3 eV, the lowest energy that is looked at, so no onset is given. A clear window, in which it stays under 1 just above the plasmon, is looked for only where the plasmon lies under 5 eV.", "At 633 nm, by axis, ε is −5.8 + 12i along a, −0.09 + 18i along b and 0.53 + 21i along c. Depending on the polarisation, it reflects 57% along a, 52% along b and 54% along c, a contrast of 6 points by the unrounded values.", "The absorption of a small sphere of it in water has no strong, clear peak between 0.5 and 5 eV, but rises to 67 μm² per μm³ by 5 eV. The sphere's plasmon needs ε₁ near −3.5 and a small ε₂.", "From 0.3 eV, the lowest energy that is looked at, to 1.73 eV, ε₁ is negative for one polarisation and positive for another, and that is the widest of several such stretches. But to count as hyperbolic it has to be larger in size than ε₂ in both, and no such range is 0.05 eV wide. Within that stretch it comes nearest at 0.92 eV, where ε is −28 + 26i along a, −2.3 + 21i along b and 20 + 31i along c."]}, "run_times": {"this_property": ["r²SCAN single point with independent-particle optics (6 atoms, 432 k-points, 216-point k-mesh for the optics, 97 bands, k·p interpolation between the k-points): 1.8 min on 4 vCPUs (Intel Xeon)."]}}